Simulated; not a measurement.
{"formula": "RbBa(CO3)2", "space_group": "C2/c", "property": "band gap", "method": {"name": "HSE06, without phonons or spin–orbit coupling", "program": "dft", "known_error": "In our tests HSE06 and r²SCAN disagreed on which magnets are half-metals, as on Co₂MnSi and Co₂FeSi, and we have no test of one spin's gap against measurement."}, "notes": ["HSE06 exaggerates a metal's splitting of the spins, and can make a half-metal of one that really has no such gap, or no moments.", "The calculation keeps the crystal's symmetry, so it could miss a gap that needs orbitals or charges to order, or atoms to pair.", "The remaining notes are on the crystal's structure and ground state.", "r²SCAN can give a metal moments that are too large, or that the real one lacks, and can choose the wrong order."], "caution": "The crystal's structure or ground state is in some doubt; see the notes after the results.", "values": {"band_gap_eV": 0.0, "gap_of_one_spin_eV": 7.07, "sizes_of_the_largest_moments_within_atomic_spheres_μB": {"O": 0.12}}, "structure": {"cell": {"a": 9.313, "b": 10.649, "c": 7.632, "beta": 113.34}, "sites": [["Rb", "4e", 0, 0.1376, 0.25], ["Ba", "4e", 0, 0.6114, 0.25], ["C", "8f", 0.2407, 0.3851, 0.2764], ["O", "8f", 0.1082, 0.3858, 0.133], ["O", "8f", 0.1782, 0.2151, 0.6789], ["O", "8f", 0.2119, 0.0152, 0.6248]], "relaxed_in": "r²SCAN", "starting_structure": "a calculated one from the Alexandria database"}, "ground_state": {"method": "r²SCAN", "program": "dft", "energy_above_hull_meV_per_atom": 73, "band_gap_eV": 0.0, "magnetic_order": "ferromagnetic", "kind_of_order_is_decided_in_this_method": false}, "notes_on_the_results": {"notes": ["It is a half-metal in HSE06: the majority spin has a gap of 7.07 eV, with the Fermi level about 1.3 eV above the gap's lower edge.", "In r²SCAN it is a half-metal too.", "The remaining notes are on the crystal's structure and ground state.", "The magnetic order is undecided, since a rougher run with opposed spins, which are slight within the atomic spheres, ended near or below parallel spins and wasn't followed up.", "The crystal's carriers and moments are those of holes in its anions' p bands. A functional without exact exchange spreads such holes too far, and so can a hybrid on the same symmetric structure. A real crystal would probably trap them, on single anions or in bonds between two, and not be a magnetic metal."]}, "run_times": {"this_property": ["HSE06 single point with band energies (20 atoms, 45 k-points, bands at 10 k-points, spin-polarised): 74 s on 16 vCPUs (Intel Xeon)."]}}